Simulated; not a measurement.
{"formula": "Hf2Cr4Si5", "space_group": "Ibam", "property": "altermagnetism and spin splitting", "method": {"name": "r²SCAN", "program": "dft", "known_error": "Its classing of a given order agreed with a second analysis for all 137 antiferromagnets in our tests, so it is as sure as the calculated order and structure."}, "notes": ["The values leave out spin–orbit coupling.", "The remaining notes are on the crystal's structure and ground state.", "r²SCAN can give a metal moments that are too large, or that the real one lacks, and can choose the wrong order."], "caution": "The crystal's structure or ground state is in some doubt; see the notes after the results.", "values": {"is_altermagnet": false, "largest_spin_moment_within_a_sphere_μB": 1.62, "best_other_order_less_best_altermagnet_meV_per_magnetic_atom": -20}, "structure": {"cell": {"a": 7.608, "b": 16.054, "c": 4.935}, "sites": [["Hf", "8j", 0.1217, 0.1418, 0], ["Cr", "8g", 0, 0.3089, 0.25], ["Cr", "8j", 0.2467, 0.4388, 0], ["Si", "4a", 0, 0, 0.25], ["Si", "8j", 0.0748, 0.5636, 0], ["Si", "8j", 0.2064, 0.7883, 0]], "relaxed_in": "r²SCAN", "starting_structure": "a calculated one from the Materials Project"}, "ground_state": {"method": "r²SCAN", "program": "dft", "energy_above_hull_meV_per_atom": 0, "magnetic_order": "antiferromagnetic"}, "notes_on_the_results": {"notes": ["In the calculated order, spins are opposed in all of the Cr1–Cr1 pairs at 2.47 Å and in half of the Cr1–Cr2 pairs at 3.06 Å. An element's sites are numbered as they come in the structure. The real crystal's pattern can be another.", "It isn't an altermagnet, since an inversion takes one spin's atoms to the other's, which makes the two spins' bands the same at every k-point. Of the orders that were searched, the best altermagnet lies 20 meV per Cr higher. That compares the best order of each sort on the structure and k-points of the search's rougher runs, and so leaves out what each gains by relaxing.", "The remaining notes are on the crystal's structure and ground state.", "In its magnetic order, a distortion shifts atoms by up to 0.03 Å, which is averaged out in the structure that is given."]}}